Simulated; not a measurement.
{"formula": "RbCu2VS4", "space_group": "Ama2", "property": "Seebeck coefficient against doping and temperature", "of": {"carriers": "holes"}, "method": {"name": "Boltzmann equation at a constant relaxation time, on r²SCAN's bands with spin–orbit coupling", "program": "The DFT code and BoltzTraP2 26.3.1", "known_error": "In our only tests with gaps over 1 eV in r²SCAN, on three oxides and TiCoSb, whose gaps reach 2.2 eV, it fell short of all 14 measured coefficients, typically by a third. Our checks add no k-points between the lines that a note describes, so a value can occasionally be off by several times what they show, above all where many bands cross near an edge, as in a supercell."}, "notes": ["Each mass is that of one parabolic band with as many holes and the same conductivity or Seebeck coefficient. Those are of the holes alone, and count the undoped crystal's own among them.", "While one sign of carrier conducts, the coefficient depends on how the relaxation time changes with energy, and not on its length. The second set of values has scattering in proportion to the density of states, which in doped crystals missed measurements by more, nearly always falling short, and sometimes had the wrong sign.", "Doping only moves the Fermi level in the static crystal's bands, which is crude at 10²¹ per cm³. Phonon drag and polarons are left out, and whether the crystal can be so doped or so heated isn't calculated.", "The remaining notes are on the crystal's structure and ground state.", "r²SCAN puts Cu's and Ag's filled d levels too high, so such a compound's gap is typically 0.6 to 1.1 eV too narrow, and can close."], "caution": "Some of these results are doubtful; see the notes after them.", "values": {"net_doping_per_cm3": [1e+18, 1e+19, 1e+20, 1e+21], "seebeck_coefficient_microvolt_per_K": {"300 K": [647, 450, 265, 130], "600 K": [762, 564, 367, 180], "900 K": [709, 597, 400, 203]}, "seebeck_coefficient_with_scattering_by_density_of_states_microvolt_per_K": {"300 K": [555, 358, 170, 70], "600 K": [692, 494, 301, 150], "900 K": [716, 564, 368, 188]}, "seebeck_coefficient_by_axis_microvolt_per_K": {"a": {"300 K": [659, 462, 280, 148], "600 K": [775, 577, 380, 189], "900 K": [760, 604, 407, 207]}, "b": {"300 K": [577, 380, 198, null], "600 K": [695, 497, 302, null], "900 K": [null, 530, null, null]}, "c": {"300 K": [650, 452, 264, 121], "600 K": [758, 560, 363, 177], "900 K": [703, 596, 399, 202]}}, "conductivity_over_relaxation_time_1e18_per_ohm_m_s": {"300 K": [0.014, 0.14, 1.4, 12], "600 K": [0.012, 0.12, 1.2, 11], "900 K": [0.013, 0.1, 1.0, 9.9]}, "conductivity_over_relaxation_time_by_axis_1e18_per_ohm_m_s": {"a": {"300 K": [0.015, 0.15, 1.4, 13], "600 K": [0.013, 0.13, 1.3, 13], "900 K": [0.015, 0.13, 1.3, 12]}, "b": {"300 K": [0.0032, 0.032, 0.26, null], "600 K": [0.0015, 0.015, 0.14, null], "900 K": [0.0015, 0.0099, null, null]}, "c": {"300 K": [0.025, 0.25, 2.5, 20], "600 K": [0.02, 0.2, 2.0, 18], "900 K": [0.022, 0.18, 1.8, 17]}}, "undoped_seebeck_coefficient_microvolt_per_K": {"600 K": 607, "900 K": 465}, "undoped_seebeck_coefficient_with_scattering_by_density_of_states_microvolt_per_K": {"600 K": 885, "900 K": 635}, "undoped_seebeck_coefficient_by_axis_microvolt_per_K": {"a": {"600 K": 997, "900 K": 690}, "b": {"600 K": null, "900 K": null}, "c": {"600 K": 568, "900 K": 444}}, "undoped_conductivity_over_relaxation_time_1e18_per_ohm_m_s": {"600 K": 6e-05, "900 K": 0.0061}, "undoped_conductivity_over_relaxation_time_by_axis_1e18_per_ohm_m_s": {"a": {"600 K": 5.8e-05, "900 K": 0.0063}, "b": {"600 K": 1.7e-05, "900 K": 0.0014}, "c": {"600 K": 0.00011, "900 K": 0.011}}, "undoped_carriers_of_each_sign_per_cm3": {"600 K": 3800000000000000.0, "900 K": 4.6e+17}, "fermi_level_below_the_valence_band_top_eV": {"300 K": [-0.12, -0.06, 0.0, 0.09], "600 K": [-0.32, -0.2, -0.08, 0.06], "900 K": [-0.53, -0.36, -0.18, 0.02]}, "conductivity_mass_in_electron_masses": {"300 K": [1.9, 2.0, 2.0, 2.4], "600 K": [2.4, 2.4, 2.4, 2.6], "900 K": [2.7, 2.7, 2.7, 2.8]}, "seebeck_mass_in_electron_masses": {"300 K": [3.3, 3.3, 3.6, 5.0], "600 K": [4.0, 4.0, 4.0, 4.0], "900 K": [3.5, 3.5, 3.5, 3.3]}, "highest_power_factor_over_relaxation_time_1e10_W_per_m_K2_s": {"300 K": 20, "600 K": 35, "900 K": 41}, "doping_at_that_power_factor_per_cm3": {"300 K": 1e+21, "600 K": 1e+21, "900 K": 1e+21}, "seebeck_coefficient_at_that_power_factor_microvolt_per_K": {"300 K": 130, "600 K": 180, "900 K": 203}, "gap_of_these_bands_eV": 1.27}, "structure": {"cell": {"a": 7.404, "b": 18.397, "c": 5.391}, "sites": [["Rb", "4b", 0.25, 0.1826, 0], ["Cu", "4a", 0, 0, 0.2629], ["Cu", "4b", 0.25, 0.396, 0.2464], ["V", "4b", 0.25, 0.3934, 0.7468], ["S", "4b", 0.25, 0.2991, 0.5096], ["S", "4b", 0.25, 0.4927, 0.5137], ["S", "8c", 0.0095, 0.3942, 0.9814]], "relaxed_in": "r²SCAN", "starting_structure": "a measured one from the Crystallography Open Database"}, "ground_state": {"method": "r²SCAN", "program": "dft", "energy_above_hull_meV_per_atom": 0, "magnetic_order": "none"}, "notes_on_the_results": {"notes": ["The undoped crystal's own electrons and holes change the coefficient by 10 μV/K or more up to 10¹⁸ per cm³ at 900 K, and the second set's often at heavier doping and lower temperature too. Those values hang on the gap, and on giving electrons and holes the same relaxation time. r²SCAN usually makes a gap too narrow.", "The bands have a gap of 1.27 eV, against a gap of 1.28 eV without spin–orbit coupling.", "Within 0.3 eV of their top, the valence bands have maxima at the zone-boundary point k = (0, 0.5, 0.5) (2 valleys), at the zone-boundary point k = (0, 1, 0) (one valley, 0.06 eV lower), at the zone-boundary point k = (0, 0.5, 0.5) (one valley, 0.08 eV lower) and at a point near k = (0, 0, 0.47) (2 valleys, 0.12 eV lower). Here k is in the reciprocal axes of the conventional cell. Valleys with a barrier of under 15 meV between them count as one. Where two bands cross, the interpolation can make the crossing look like a valley.", "The sums count the calculated bands' states within 1.2 eV of the band edges, with BoltzTraP2's limit on the Fermi function's argument (fd._FD_XMAX) set to 60. For the second set, our script finds the mean squared velocity at each energy in bins of 0.005 meV, on up to eight randomly shifted k-meshes.", "BoltzTraP2 interpolated the bands from 262 k-points that symmetry leaves distinct, and misses further points near the edges by about 2 meV. The crystal's lattice planes lie up to 9.2 Å apart, so each k-point near a band edge was put on a line of 12 across the zone, at right angles to those planes. As a check, the sums were repeated with lines of half as many, and with a Fourier series that is smoother from one line to the next, each time with other random shifts. That changes the given tables of Seebeck coefficients and conductivities by 5% or less, with a coefficient's size taken as at least 86 μV/K and at most 500. Any that it changes by over 5%, or doesn't give, is null, as is an axis's coefficient wherever its conductivity is. So is any mass or power factor that rests on one, or itself changes by over 10%, or whose best doping isn't settled.", "The undoped values hang on the gap, and the coefficient above all on the assumption that electrons and holes have the same relaxation time. At 600 K they hold only for a perfect crystal, since a real one's defects can outnumber so few carriers. At 300 K so few carriers cross the gap that they aren't given.", "The values without an axis are for grains of all orientations side by side. It can conduct under 5% as well along b as it does at best, so the coefficient there is of little use, and a few carriers of the other sign can set it.", "The highest power factor is sought among the dopings of 10¹⁷ to 10²¹ per cm³ that give the coefficient the carriers' own sign, and leave the Fermi level within 0.5 eV of the gap. At 300, 600 and 900 K it is still rising at one of those limits."]}, "run_times": {"this_property": ["r²SCAN+SOC single point with band energies, 2 runs (16 atoms, 36 k-points): 28 s (bands at 30 k-points) and 81 s (bands at 127 k-points) on 16 vCPUs (AMD EPYC).", "r²SCAN+SOC single point with band energies (16 atoms, 36 k-points, bands at 151 k-points): 2.4 min on 16 vCPUs (Intel Xeon).", "BoltzTraP2, band interpolation and Boltzmann transport, 3 runs (16 atoms, 34 bands): from 13 s (262 irreducible k-points) to 18 s (136 irreducible k-points) on 4 vCPUs (AMD EPYC), summing to 46 s.", "BoltzTraP2, band interpolation and search for valleys (16 atoms, 34 bands, 117 irreducible k-points): 2 s on 4 vCPUs (Intel Xeon).", "Together these used 70 vCPU-minutes."]}}